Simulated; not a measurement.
{"material": "Ga(010) on ZrN(001) (rock salt structure)", "family": "metal films on conducting carbides and nitrides", "design": {"metal": "Ga(010)", "substrate": "ZrN(001)"}, "interface": "Ga(010) on ZrN(001) (rock salt structure)", "metal_structure": "α-gallium", "model": "A clean film on a clean face, at 0 K. It is strained to a common cell with at least six of its atoms to a layer, and never to a smaller one or a multiple of that, even where the two lattices match, so it usually meets the face at many different sites. The work of adhesion is the work to part them, or twice the metal's surface energy if that is less. The contact angle follows from it by the Young–Dupré equation.", "method": "r²SCAN+rVV10 with PAW at 450 eV, in the DFT code. The learned potential PET-MAD searched for the face's reconstruction and the film's placing, and DFT relaxed the lowest that it found, with the ceramic's lower half held and the film's outer layers rigid. There is no dipole correction. Each material's crystal and surface energy, and an insulator's band edges, were calculated once beforehand, and aren't among this design's timed runs.", "check_against_measurements": {"summary": "The work of adhesion was compared with published wetting, mostly read at second hand (Samsonov 1980, Xiao 1996, Nicholas 1998, Frage 2002, and others). Nearly all is of liquid drops, whose works were divided by 0.78, the median ratio of the liquids' measured tensions to the calculated surface energies. Only six pairs on these crystals were scored, too few for a verdict. Changes between Ag, Cu, Co and Ni on TiN were 0.89 J/m² off, against 1.68 for predicting none. The one change of substrate was 2.7 J/m² off, against a single doubtful angle for Co on ZrN, so the least change is supported only for a change of metal. On TiN and TiC, Ag, Cu, Co and Sn came out 0.5 to 1.2 J/m² too high. Pairs that reacted in the laboratory or were disputed were left out, though some are allowed here, such as Co on TiC. The angle was not scored, and the height is unchecked. Those six are all on the rock salt structure. Two that were found later, Cu on Mo₂C and Ag on Ti₂SnC, were missed by 0.1 and 0.2 J/m². The second was calculated to wet fully, so its value is just twice silver's surface energy. The other structures are unchecked, as are films of Sb, Bi and compounds.", "properties": {"work of adhesion": {"bar": "missed, with an error in a change of 1.30 J/m² where at most 0.45 was allowed, on 4 independent changes where 8 were needed", "least_change_taken_as_resolved": "1.5 J/m²"}}}, "caution": "Some of these results are doubtful; see the notes after them.", "work_of_adhesion_J_per_m2": 1.69, "work_to_part_J_per_m2": 1.69, "work_to_part_before_sides_relax_J_per_m2": 2.41, "work_to_part_by_PET_MAD_J_per_m2": 1.2, "contact_angle_degrees": 74, "metal_surface_energy_J_per_m2": 1.32, "ceramic_surface_energy_mean_of_both_faces_J_per_m2": 1.92, "first_layer_above_highest_ceramic_atom_angstrom": 2.46, "first_layer_to_nearest_ceramic_atom": {"Ga–Zr": {"least_angstrom": 2.86, "mean_angstrom": 3.0}, "Ga–N": {"least_angstrom": 3.02, "mean_angstrom": 3.19}}, "area_angstrom2": 104.8, "film_principal_strains": [0.0261, 0.0192], "angle_as_laid_between_film_shortest_in_plane_bond_and_face_shortest_repeat_degrees": 25.3, "k_mesh": [3, 3, 1], "structure_relaxed_by_PET_MAD": {"cell_angstrom": [[3.237, 9.71, 0.0], [-9.71, 3.237, 0.0], [0.0, 0.0, 29.783]], "elements": ["Zr", "Zr", "Zr", "Zr", "Zr", "Zr", "Zr", "Zr", "Zr", "Zr", "N", "N", "N", "N", "N", "N", "N", "N", "N", "N", "Zr", "Zr", "Zr", "Zr", "Zr", "Zr", "Zr", "Zr", "Zr", "Zr", "N", "N", "N", "N", "N", "N", "N", "N", "N", "N", "Zr", "Zr", "Zr", "Zr", "Zr", "Zr", "Zr", "Zr", "Zr", "Zr", "N", "N", "N", "N", "N", "N", "N", "N", "N", "N", "Zr", "Zr", "Zr", "Zr", "Zr", "Zr", "Zr", "Zr", "Zr", "Zr", "N", "N", "N", "N", "N", "N", "N", "N", "N", "N", "Ga", "Ga", "Ga", "Ga", "Ga", "Ga", "Ga", "Ga", "Ga", "Ga", "Ga", "Ga", "Ga", "Ga", "Ga", "Ga", "Ga", "Ga", "Ga", "Ga", "Ga", "Ga", "Ga", "Ga", "Ga", "Ga", "Ga", "Ga", "Ga", "Ga", "Ga", "Ga", "Ga", "Ga", "Ga", "Ga", "Ga", "Ga", "Ga", "Ga", "Ga", "Ga", "Ga", "Ga", "Ga", "Ga", "Ga", "Ga", "Ga", "Ga", "Ga", "Ga", "Ga", "Ga", "Ga", "Ga", "Ga", "Ga", "Ga", "Ga"], "positions_angstrom": [[-4.855, 4.854, 5.649], [-4.855, 8.091, 5.649], [-4.855, 11.328, 5.649], [-1.618, 4.854, 5.649], [-1.618, 8.091, 5.649], [-1.618, 11.328, 5.649], [-8.092, 4.854, 5.649], [1.618, 4.854, 5.649], [1.618, 8.091, 5.649], [-1.618, 1.618, 5.649], [-6.473, 6.472, 5.5], [-6.473, 9.709, 5.5], [-6.473, 12.946, 5.5], [-3.236, 6.472, 5.5], [-3.236, 9.709, 5.5], [-6.473, 3.236, 5.5], [0.0, 3.236, 5.5], [0.0, 6.472, 5.5], [0.0, 9.709, 5.5], [-3.236, 3.236, 5.5], [-6.473, 3.236, 7.828], [-6.473, 6.473, 7.828], [-6.473, 9.71, 7.828], [-3.236, 3.236, 7.828], [-3.236, 6.473, 7.828], [-3.236, 9.71, 7.828], [0.0, 0.0, 7.828], [0.0, 3.236, 7.828], [0.0, 6.473, 7.828], [-0.0, 9.71, 7.828], [-4.855, 4.855, 7.828], [-4.855, 8.091, 7.828], [-4.855, 11.328, 7.828], [-1.618, 4.855, 7.828], [-1.618, 8.091, 7.828], [-4.855, 1.618, 7.828], [-8.091, 4.855, 7.828], [1.618, 4.855, 7.828], [1.618, 8.091, 7.828], [-1.618, 1.618, 7.828], [-4.866, 4.86, 10.128], [-4.856, 8.075, 10.126], [-4.845, 11.325, 10.103], [-1.624, 4.865, 10.102], [-1.614, 8.111, 10.129], [-4.847, 1.614, 10.132], [-8.076, 4.859, 10.112], [1.629, 4.846, 10.105], [1.603, 8.106, 10.104], [-1.636, 1.614, 10.111], [-6.475, 6.469, 10.276], [-6.474, 9.705, 10.206], [-0.002, 0.003, 10.216], [-3.234, 6.476, 10.226], [-3.231, 9.71, 10.233], [-6.471, 3.237, 10.234], [0.008, 3.237, 10.218], [0.005, 6.483, 10.228], [0.005, 9.714, 10.277], [-3.234, 3.239, 10.22], [-6.481, 3.247, 12.512], [-6.497, 6.46, 12.657], [-6.474, 9.698, 12.438], [-3.228, 3.236, 12.476], [-3.239, 6.463, 12.498], [-3.224, 9.713, 12.508], [-0.017, 0.0, 12.441], [0.021, 3.24, 12.443], [0.007, 6.497, 12.466], [0.022, 9.718, 12.692], [-4.826, 4.854, 12.357], [-4.862, 8.108, 12.347], [-4.881, 11.313, 12.374], [-1.59, 4.856, 12.377], [-1.613, 8.078, 12.345], [-4.87, 1.629, 12.349], [-8.112, 4.816, 12.318], [-8.122, 8.105, 12.298], [1.659, 8.09, 12.295], [-1.599, 1.661, 12.308], [3.917, 17.318, 15.198], [0.15, 12.071, 15.25], [-4.242, 11.616, 15.337], [-0.546, 16.754, 15.295], [-5.106, 16.147, 15.208], [1.956, 9.996, 15.208], [1.091, 14.634, 15.349], [-3.312, 14.108, 15.25], [0.697, 19.239, 15.319], [-3.877, 18.585, 15.199], [1.715, 17.034, 16.725], [-2.025, 11.89, 16.755], [-6.703, 11.21, 16.645], [-2.845, 16.472, 16.652], [2.354, 12.466, 16.635], [-0.285, 9.765, 16.675], [-1.118, 14.361, 16.746], [-5.516, 13.73, 16.661], [-1.632, 18.931, 16.696], [3.531, 14.992, 16.637], [0.427, 9.931, 19.076], [-0.22, 14.462, 19.076], [-4.752, 13.815, 19.076], [-0.868, 18.993, 19.076], [4.311, 15.11, 19.076], [5.482, 17.589, 19.076], [1.598, 12.41, 19.076], [-2.933, 11.763, 19.076], [0.951, 16.941, 19.076], [-3.58, 16.294, 19.076], [-1.839, 9.607, 20.501], [-2.486, 14.138, 20.501], [2.692, 10.255, 20.501], [-3.133, 18.67, 20.501], [2.045, 14.786, 20.501], [3.216, 17.265, 20.501], [-0.667, 12.087, 20.501], [-5.198, 11.439, 20.501], [-1.315, 16.618, 20.501], [3.864, 12.734, 20.501], [3.987, 17.375, 22.858], [0.103, 12.197, 22.858], [-4.428, 11.549, 22.858], [-0.544, 16.728, 22.858], [-5.075, 16.08, 22.858], [1.922, 10.145, 22.858], [1.275, 14.676, 22.858], [-3.256, 14.028, 22.858], [0.627, 19.207, 22.858], [-3.904, 18.56, 22.858], [1.721, 17.051, 24.283], [-2.162, 11.873, 24.283], [-6.694, 11.226, 24.283], [-2.81, 16.404, 24.283], [2.369, 12.52, 24.283], [-0.344, 9.821, 24.283], [-0.991, 14.352, 24.283], [-5.522, 13.705, 24.283], [-1.638, 18.883, 24.283], [3.54, 14.999, 24.283]]}, "structure_relaxed_by_DFT": {"cell_angstrom": [[3.237, 9.71, 0.0], [-9.71, 3.237, 0.0], [0.0, 0.0, 29.783]], "elements": ["Zr", "Zr", "Zr", "Zr", "Zr", "Zr", "Zr", "Zr", "Zr", "Zr", "N", "N", "N", "N", "N", "N", "N", "N", "N", "N", "Zr", "Zr", "Zr", "Zr", "Zr", "Zr", "Zr", "Zr", "Zr", "Zr", "N", "N", "N", "N", "N", "N", "N", "N", "N", "N", "Zr", "Zr", "Zr", "Zr", "Zr", "Zr", "Zr", "Zr", "Zr", "Zr", "N", "N", "N", "N", "N", "N", "N", "N", "N", "N", "Zr", "Zr", "Zr", "Zr", "Zr", "Zr", "Zr", "Zr", "Zr", "Zr", "N", "N", "N", "N", "N", "N", "N", "N", "N", "N", "Ga", "Ga", "Ga", "Ga", "Ga", "Ga", "Ga", "Ga", "Ga", "Ga", "Ga", "Ga", "Ga", "Ga", "Ga", "Ga", "Ga", "Ga", "Ga", "Ga", "Ga", "Ga", "Ga", "Ga", "Ga", "Ga", "Ga", "Ga", "Ga", "Ga", "Ga", "Ga", "Ga", "Ga", "Ga", "Ga", "Ga", "Ga", "Ga", "Ga", "Ga", "Ga", "Ga", "Ga", "Ga", "Ga", "Ga", "Ga", "Ga", "Ga", "Ga", "Ga", "Ga", "Ga", "Ga", "Ga", "Ga", "Ga", "Ga", "Ga"], "positions_angstrom": [[-4.855, 4.854, 5.649], [-4.855, 8.091, 5.649], [-4.855, 11.328, 5.649], [-1.618, 4.854, 5.649], [-1.618, 8.091, 5.649], [-1.618, 11.328, 5.649], [-8.092, 4.854, 5.649], [1.618, 4.854, 5.649], [1.618, 8.091, 5.649], [-1.618, 1.618, 5.649], [-6.473, 6.472, 5.5], [-6.473, 9.709, 5.5], [-6.473, 12.946, 5.5], [-3.236, 6.472, 5.5], [-3.236, 9.709, 5.5], [-6.473, 3.236, 5.5], [0.0, 3.236, 5.5], [0.0, 6.472, 5.5], [0.0, 9.709, 5.5], [-3.236, 3.236, 5.5], [-6.473, 3.236, 7.828], [-6.473, 6.473, 7.828], [-6.473, 9.71, 7.828], [-3.236, 3.236, 7.828], [-3.236, 6.473, 7.828], [-3.236, 9.71, 7.828], [0.0, 0.0, 7.828], [0.0, 3.236, 7.828], [0.0, 6.473, 7.828], [0.0, 9.71, 7.828], [-4.855, 4.855, 7.828], [-4.855, 8.091, 7.828], [-4.855, 11.328, 7.828], [-1.618, 4.855, 7.828], [-1.618, 8.091, 7.828], [-4.855, 1.618, 7.828], [-8.091, 4.855, 7.828], [1.618, 4.855, 7.828], [1.618, 8.091, 7.828], [-1.618, 1.618, 7.828], [-4.868, 4.86, 10.12], [-4.858, 8.072, 10.116], [-4.844, 11.329, 10.098], [-1.625, 4.865, 10.096], [-1.611, 8.115, 10.119], [-4.843, 1.614, 10.124], [-8.076, 4.859, 10.112], [1.63, 4.846, 10.104], [1.601, 8.11, 10.104], [-1.635, 1.612, 10.11], [-6.474, 6.47, 10.258], [-6.478, 9.708, 10.186], [-0.002, 0.006, 10.203], [-3.236, 6.48, 10.206], [-3.234, 9.709, 10.211], [-6.471, 3.237, 10.217], [0.002, 3.235, 10.204], [0.003, 6.482, 10.208], [-0.002, 9.717, 10.253], [-3.238, 3.241, 10.202], [-6.479, 3.256, 12.503], [-6.499, 6.464, 12.671], [-6.47, 9.696, 12.423], [-3.23, 3.232, 12.463], [-3.248, 6.465, 12.471], [-3.226, 9.72, 12.475], [-0.024, -0.002, 12.448], [0.024, 3.246, 12.442], [0.003, 6.502, 12.454], [0.013, 9.721, 12.726], [-4.819, 4.86, 12.34], [-4.874, 8.12, 12.324], [-4.899, 11.308, 12.339], [-1.579, 4.86, 12.347], [-1.609, 8.074, 12.329], [-4.871, 1.632, 12.331], [-8.121, 4.812, 12.302], [-8.131, 8.108, 12.275], [1.661, 8.098, 12.275], [-1.598, 1.668, 12.287], [3.937, 17.305, 15.093], [0.154, 12.01, 15.186], [-4.183, 11.654, 15.278], [-0.55, 16.756, 15.246], [-5.099, 16.137, 15.114], [1.94, 10.009, 15.113], [1.039, 14.577, 15.304], [-3.302, 14.169, 15.162], [0.716, 19.211, 15.24], [-3.887, 18.571, 15.124], [1.735, 16.974, 16.647], [-1.954, 11.852, 16.708], [-6.679, 11.258, 16.569], [-2.84, 16.531, 16.593], [2.369, 12.448, 16.579], [-0.282, 9.683, 16.612], [-1.195, 14.381, 16.701], [-5.513, 13.754, 16.588], [-1.635, 18.99, 16.614], [3.513, 14.953, 16.569], [0.427, 9.928, 19.013], [-0.22, 14.459, 19.013], [-4.751, 13.812, 19.013], [-0.867, 18.99, 19.013], [4.311, 15.107, 19.013], [5.482, 17.586, 19.013], [1.599, 12.407, 19.013], [-2.932, 11.76, 19.013], [0.951, 16.938, 19.013], [-3.58, 16.291, 19.013], [-1.838, 9.604, 20.438], [-2.486, 14.136, 20.438], [2.693, 10.252, 20.438], [-3.133, 18.667, 20.438], [2.046, 14.783, 20.438], [3.217, 17.262, 20.438], [-0.667, 12.084, 20.438], [-5.198, 11.436, 20.438], [-1.314, 16.615, 20.438], [3.864, 12.731, 20.438], [3.987, 17.372, 22.795], [0.104, 12.194, 22.795], [-4.428, 11.546, 22.795], [-0.544, 16.725, 22.795], [-5.075, 16.078, 22.795], [1.922, 10.142, 22.795], [1.275, 14.673, 22.795], [-3.256, 14.026, 22.795], [0.628, 19.204, 22.795], [-3.904, 18.557, 22.795], [1.722, 17.048, 24.22], [-2.162, 11.87, 24.22], [-6.693, 11.223, 24.22], [-2.809, 16.401, 24.22], [2.369, 12.517, 24.22], [-0.343, 9.818, 24.22], [-0.991, 14.349, 24.22], [-5.522, 13.702, 24.22], [-1.638, 18.88, 24.22], [3.541, 14.996, 24.22]]}, "notes_on_the_results": {"warnings": ["The ceramic's highest atom, from which the height is taken, is one Zr that stands 0.28 Å higher than the top of the bare face. It needn't have risen alone.", "Ga(010) is a costly face of α-Ga (1.32 J/m², against 0.75 for (100) by the same method), so it overstates how strongly gallium can hold."]}, "run_times": ["search of a film's placings with PET-MAD (140 atoms): 73 s on 16 vCPUs (AMD EPYC).", "r²SCAN+rVV10 relaxation of a slab, 5 runs (60 to 140 atoms): 56 to 638 s each on 16 vCPUs (AMD EPYC, Intel Xeon)."]}